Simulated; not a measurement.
{"formula": "Bi4MnS7", "space_group": "C2/m", "property": "phonon spectrum", "method": {"name": "harmonic phonons by finite displacements in r²SCAN", "program": "The DFT code for the forces and phonopy 4.13 for the interpolation, with our own scripts for the force constants and sums", "known_error": "In our tests of r²SCAN on magnetic insulators, mostly with a U, the highest optical frequency at Γ, without any longitudinal shift, was typically 1% from the measured one and at worst 35% (17 crystals), and the entropy, which lacks the spins' part, up to 22% too low (4)."}, "notes": ["The force constants are from frozen waves at 12 distinct wavevectors, on a superlattice that is at least 13 Å across. 2 further waves were calculated apart, and the interpolation doesn't use them.", "Its magnetic state has less symmetry than its space group, as has any distortion that comes with it, which can split modes, and where it makes two kinds of one named point, the softer is listed.", "The LO–TO splitting is from Born charges and ε∞ found by perturbation theory with PBEsol+U, on the crystal as relaxed in PBEsol+U, with a U of 3.9 eV on Mn, so the longitudinal modes and the highest frequency are less sure than the rest.", "The optical frequencies at Γ are without the shift of the longitudinal modes.", "The sums over the modes are given whether or not the crystal survives to each temperature, and leave out anharmonicity, thermal expansion and the spins' part.", "An instability between the calculated wavevectors could be missed, as could a weak one to a uniform strain.", "The Debye temperature is that of a Debye spectrum with the same mean frequency, and can lie far from the usual one, which rests on the sound waves.", "Wavevectors q are in the reciprocal axes of the conventional cell.", "The vibrations are calculated without spin–orbit coupling, which can shift them with such heavy atoms.", "The remaining notes are on the crystal's structure and ground state.", "A non-collinear magnetic order, of which none was calculated, may be lower.", "The ground state's two gaps alone don't show whether spin–orbit coupling has inverted the bands.", "Without spin–orbit coupling, the gap in r²SCAN of a compound of Pb, Bi or Po can be far wider than the real one, as it is in PbTe and Bi₂Te₃.", "With spin–orbit coupling a gap in r²SCAN is usually too narrow, unless the bands are inverted, so it needn't be nearer the real one than the gap without.", "r²SCAN can choose the wrong magnetic order, or give one to a crystal that really has none."], "caution": "Some of these results are doubtful; see the notes after them.", "structure": {"cell": {"a": 12.923, "b": 3.978, "c": 11.99, "beta": 104.75}, "sites": [["Bi", "4i", 0.1204, 0, 0.4257], ["Bi", "4i", 0.3198, 0, 0.1595], ["Mn", "2a", 0, 0, 0], ["S", "2d", 0, 0.5, 0.5], ["S", "4i", 0.0317, 0, 0.8051], ["S", "4i", 0.2566, 0, 0.6403], ["S", "4i", 0.3516, 0, 0.9524]], "relaxed_in": "r²SCAN", "starting_structure": "a measured one from the Crystallography Open Database"}, "values": {"has_imaginary_modes": false, "highest_frequency_cm-1": 306, "optical_frequencies_at_gamma_cm-1": [21, 25, 29, 42, 58, 62, 63, 66, 71, 80, 83, 96, 97, 103, 117, 154, 165, 170, 178, 190, 192, 208, 212, 217, 237, 242, 248, 256, 270, 271, 281, 287, 296], "highest_longitudinal_frequency_at_gamma_cm-1": 305, "frequencies_at_zone_boundary_cm-1": {"q = (1, 0, 0)": [12, 25, 32, 34, 37, 43, 48, 49, 53, 62, 69, 76, 86, 92, 111, 112, 120, 149, 171, 176, 178, 179, 181, 206, 210, 215, 224, 228, 243, 258, 266, 267, 275, 280, 295, 296], "q = (0, 0, 1/2)": [14, 18, 20, 26, 29, 36, 37, 53, 62, 66, 71, 72, 80, 83, 95, 98, 111, 117, 152, 165, 173, 177, 189, 193, 208, 218, 238, 242, 248, 254, 256, 270, 277, 282, 292, 306], "q = (1, 0, 1/2)": [23, 26, 31, 35, 35, 42, 44, 49, 55, 61, 62, 74, 90, 92, 108, 115, 124, 147, 165, 174, 179, 182, 192, 206, 210, 213, 216, 240, 242, 243, 262, 274, 277, 281, 290, 300], "q = (1/2, 1/2, 1/2)": [30, 43, 44, 49, 53, 53, 59, 61, 68, 69, 73, 88, 98, 107, 115, 117, 128, 138, 156, 166, 171, 181, 204, 207, 214, 214, 220, 231, 238, 241, 242, 260, 264, 275, 281, 287], "q = (1/2, 1/2, 0)": [31, 42, 44, 50, 52, 54, 60, 61, 65, 70, 74, 89, 97, 109, 112, 125, 125, 137, 162, 164, 175, 181, 206, 209, 210, 215, 219, 233, 236, 238, 243, 254, 274, 275, 282, 284]}, "dispersion_cm-1": {"(ζ, 0, 0)": {"ζ = 0": [0, 0, 0, 21, 26, 29, 43, 58, 62, 65, 71, 79, 80, 83, 96, 99, 117, 130, 165, 170, 176, 190, 192, 208, 210, 217, 223, 237, 242, 256, 262, 270, 273, 281, 289, 297], "ζ = 1/2": [20, 23, 27, 32, 33, 36, 42, 51, 56, 64, 69, 74, 86, 99, 105, 107, 111, 135, 158, 170, 179, 185, 196, 207, 214, 218, 227, 232, 243, 256, 265, 268, 278, 279, 293, 297], "ζ = 1": [12, 25, 32, 34, 37, 43, 48, 49, 53, 62, 69, 76, 86, 92, 111, 112, 120, 149, 171, 176, 178, 179, 181, 206, 210, 215, 224, 228, 243, 258, 266, 267, 275, 280, 295, 296]}, "(0, ζ, 0)": {"ζ = 0": [0, 0, 0, 23, 25, 29, 42, 58, 62, 63, 65, 80, 83, 92, 97, 103, 117, 154, 165, 170, 177, 190, 192, 208, 210, 212, 236, 237, 248, 252, 256, 270, 271, 281, 287, 296], "ζ = 1/2*": [34, 42, 45, 50, 52, 57, 58, 61, 69, 71, 79, 82, 88, 112, 115, 121, 143, 146, 151, 165, 178, 185, 189, 191, 211, 216, 224, 233, 236, 239, 241, 256, 273, 281, 281, 283], "ζ = 1": [12, 25, 32, 34, 37, 43, 48, 49, 53, 62, 69, 76, 86, 92, 111, 112, 120, 149, 171, 176, 178, 179, 181, 206, 210, 215, 224, 228, 243, 258, 266, 267, 275, 280, 295, 296]}, "(0, 0, ζ)": {"ζ = 0": [0, 0, 0, 21, 27, 29, 46, 58, 62, 65, 68, 71, 80, 83, 96, 97, 115, 117, 155, 165, 170, 179, 190, 192, 208, 217, 237, 242, 247, 256, 256, 270, 278, 281, 290, 304], "ζ = 1/4*": [9, 13, 20, 20, 28, 29, 44, 55, 62, 66, 70, 71, 80, 83, 96, 97, 113, 118, 154, 165, 171, 178, 190, 193, 208, 217, 238, 242, 247, 254, 256, 270, 278, 282, 291, 305], "ζ = 1/2": [14, 18, 20, 26, 29, 36, 37, 53, 62, 66, 71, 72, 80, 83, 95, 98, 111, 117, 152, 165, 173, 177, 189, 193, 208, 218, 238, 242, 248, 254, 256, 270, 277, 282, 292, 306]}}, "density_of_states": {"bin_width_cm-1": 20, "percent_of_modes": [1, 7, 13, 10, 6, 6, 4, 4, 7, 6, 8, 7, 7, 8, 6, 0]}, "mean_frequency_cm-1": 150, "mean_frequency_by_element_cm-1": {"Bi": 73, "Mn": 116, "S": 199}, "debye_temperature_of_the_mean_frequency_K": 288, "widest_gap_cm-1": 0, "zero_point_energy_meV_per_atom": 27.9, "vibrational_free_energy_meV_per_atom": {"50 K": 26, "100 K": 20, "200 K": -4, "298 K": -40, "600 K": -192, "1000 K": -453}, "vibrational_entropy_J_per_K_mol_atoms": {"50 K": 7.2, "100 K": 16.4, "200 K": 30.1, "298 K": 39.2, "600 K": 56.2, "1000 K": 68.8}, "isochoric_heat_capacity_J_per_K_mol_atoms": {"50 K": 9.7, "100 K": 16.8, "200 K": 22.1, "298 K": 23.6, "600 K": 24.6, "1000 K": 24.8}, "isochoric_specific_heat_at_298_K_J_per_g_K": 0.254, "mean_on_site_force_constant_N_per_m": {"Bi": 96, "Mn": 60, "S": 83}, "rms_displacement_along_one_axis_at_298_K_Å": null, "rms_displacement_along_one_axis_at_0_K_Å": null, "rms_displacement_by_axis_at_298_K_Å": null}, "ground_state": {"method": "r²SCAN", "program": "dft", "energy_above_hull_meV_per_atom": 7, "magnetic_order": "antiferromagnetic"}, "notes_on_the_results": {"notes": ["No mode is imaginary at the wavevectors that were calculated. Between them the interpolation dips to 23i cm⁻¹ in a few modes, which is probably its own error. Calculated directly at q = (1/2, 0, 0), where it gave 20i, the lowest mode is 20 cm⁻¹. At its other dips, calculated directly, the lowest mode is 22 cm⁻¹ at q = (1/2, 0, −1/2) and 25 cm⁻¹ at q = (5/8, 1/8, 1/4). The interpolation dips at q = (5/8, 1/8, −1/4) too, where there is no direct result.", "The zone's boundary is listed only where a wave doubles the cell. The softest mode there has 56% of its kinetic energy on S and 38% on Bi. S moves furthest.", "The spectrum has no gap wider than 6 cm⁻¹.", "The displacements are unsettled and may be far off, and the sums at 50 to 200 K are less sure than the rest, since they rest on the longest waves, which the interpolation makes too soft.", "The forces are those of its calculated antiferromagnetic order at 0 K.", "The dispersion's lines are in the reciprocal axes of the conventional cell, and run from Γ up to the wave that doubles the primitive cell. A point with * is interpolated, which is least sure for the lowest branches, and can make a real mode imaginary. At ζ = 0 the longitudinal modes have their shift for that direction. The moments make some equivalent directions unlike. Each line is only one of those, and its indices don't say which. Here the interpolation may well make the lowest modes too soft."]}, "run_times": {"this_property": ["r²SCAN single point, 306 runs (spin-polarised): from 20 s (24 atoms, 48 k-points) to 9.4 min (192 atoms, 6 k-points) on 16 vCPUs (AMD EPYC), summing to 9.4 h.", "r²SCAN single point (192 atoms, 6 k-points, spin-polarised): 4.2 min on 32 vCPUs (AMD EPYC).", "PBEsol+U single point, 2 runs (24 atoms, spin-polarised): 8 s (18 k-points) and 19 s (80 k-points) on 16 vCPUs (AMD EPYC).", "PBEsol+U relaxation (24 atoms, 18 k-points, spin-polarised, 7 steps): 17 s on 16 vCPUs (AMD EPYC).", "PBEsol+U single point with band energies, 3 runs (24 atoms, 80 k-points, spin-polarised): from 30 s (bands at 44 k-points) to 60 s (bands at 93 k-points) on 16 vCPUs (AMD EPYC), summing to 2.2 min.", "PBEsol+U DFPT permittivity and Born charges with their ground state (24 atoms, 48 k-points, 480-point k-mesh for the field's response in a reduced basis, spin-polarised): 37 min on 32 vCPUs (Intel Xeon).", "phonopy, phonon spectrum and thermal properties from given force constants (12 atoms): 5 s on 4 vCPUs (AMD EPYC).", "phonopy, phonon density of states from given force constants (12 atoms): 3 s on 4 vCPUs (AMD EPYC).", "phonopy, phonon dispersion from given force constants (12 atoms): 2 s on 4 vCPUs (AMD EPYC).", "Together these used 173 vCPU-hours."]}}